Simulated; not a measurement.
{"formula": "PuP4O12", "space_group": "C2/m", "property": "magnetic ground state among collinear orders", "method": {"name": "r²SCAN+U (U = 1 eV on Pu)", "program": "dft", "known_error": "Our tests don't give its error for the magnetic order of a compound of Np or Pu, and it can choose the wrong order, or give one to a crystal that really has none."}, "notes": ["The moments are spins alone, and a site's is that within a sphere whose radius is about 0.4 of its atom's shortest bond.", "The values with spin–orbit coupling rest on a further run, with no atom moved and the spins started along c. All the others leave it out. A small change in an actinide's spin doesn't show that the coupling matters little.", "The moments on plutonium are the spins alone, without the orbital moment, which opposes the spin and is usually as large or larger. The real moments on plutonium, and their order, may be quite different, or they may vanish."], "caution": "Some of these results are doubtful; see the notes after them.", "values": {"magnetic_order": "ferromagnetic", "kind_of_order_is_decided_in_this_method": false, "net_moment_μB_per_formula_unit": 4.0, "magnetisation_T": 0.21, "site_moments_μB": {"Pu": 3.61}, "with_spin_orbit": {"sizes_of_spin_moments_μB": {"Pu": 3.45}, "net_spin_moment_μB_per_formula_unit": 3.84}, "without_it_on_the_same_k_points": {"sizes_of_spin_moments_μB": {"Pu": 3.61}, "net_spin_moment_μB_per_formula_unit": 4.0}, "list_of_orders": [{"order": "parallel spins", "energy_meV_per_magnetic_atom": 0}, {"order": "spins opposed in all of the Pu–Pu pairs at 5.56 Å, none at 5.94 Å and none at 5.98 Å", "energy_meV_per_magnetic_atom": 0.0}, {"order": "spins opposed in all of the Pu–Pu pairs at 5.56 Å, all at 5.94 Å and none at 5.98 Å", "energy_meV_per_magnetic_atom": 0.1}, {"order": "spins opposed in none of the Pu–Pu pairs at 5.56 Å, all at 5.94 Å and none at 5.98 Å", "energy_meV_per_magnetic_atom": 0.2}]}, "structure": {"cell": {"a": 11.759, "b": 12.848, "c": 8.288, "beta": 134.4}, "sites": [["Pu", "4g", 0, 0.2165, 0], ["P", "8j", 0.1178, 0.3868, 0.4689], ["P", "8j", 0.1427, 0.1164, 0.7536], ["O", "4h", 0, 0.1532, 0.5], ["O", "4h", 0, 0.3874, 0.5], ["O", "4i", 0.173, 0, 0.7232], ["O", "4i", 0.4111, 0, 0.6353], ["O", "8j", 0.0613, 0.3095, 0.2936], ["O", "8j", 0.0943, 0.1166, 0.8778], ["O", "8j", 0.2156, 0.1208, 0.3071], ["O", "8j", 0.2164, 0.3209, 0.1539]], "relaxed_in": "r²SCAN+U (U = 1 eV on Pu)", "starting_structure": "a guess, made by putting other elements into another crystal's structure, and relaxing or resizing it with learned potentials"}, "ground_state": {"method": "r²SCAN+U", "program": "dft", "energy_above_hull_meV_per_atom": 0}, "notes_on_the_results": {"notes": ["By their coarse meshes of k-points, the list's energies can be several meV off.", "The lowest orders that were compared lie within 1 meV per magnetic atom of each other, so in this method the crystal would order only below about 10 K, if at all, unless other pairs of spins couple more strongly.", "The magnetic order is undecided, since the lowest states are too close to rank with confidence. One of them has opposed spins and no net moment, and the values are for another.", "This is the lowest state found from ten collinear starts. The list's distances and energies, per Pu, are from rougher runs with fewer k-points, on the structure relaxed from parallel spins. With the full k-points, and relaxed only where that promised a gain, the best other state lies within 0.1 meV per Pu of it. In the rougher runs, an opposed order at +0.5 meV per Pu has a gap in r²SCAN+U that is 0.09 eV wider than parallel spins'. The list leaves out further states, from +0.3 up.", "An order of the f orbitals shifts atoms by up to 0.09 Å, which is averaged out in the structure that is given.", "The electrons with a U may settle in several states, and this is the lowest that a search found in this cell. The orbitals with a U have less symmetry than the starting structure, and the atoms were free to follow. A run that starts from free atoms' orbitals, with high parallel spins, ends instead in another insulating state. That lies 35 meV per atom above the lowest state that a search of the orbitals finds, with both on a starting guess that a learned potential had relaxed and DFT hadn't."]}}